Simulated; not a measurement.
{"formula": "Bi2CoFeO6", "space_group": "P4mm", "property": "magnetic ground state among collinear orders", "method": {"name": "r²SCAN+U (U = 2.3 eV on Co and 2.5 eV on Fe)", "program": "dft", "known_error": "On oxides and halides with a U in our tests, it told rightly whether a magnet has a net moment or is an antiferromagnet in 158 of 184, missed measured ordered moments by 0.3 μB on average, and gave an order to 10 of 11 that really have none. Its competing phases and elements may have used one too. Put on one zero, their energies agreed within 0.13 meV per atom in nine of ten, but about one magnetic run in fifty ended in another state."}, "notes": ["The moments are spins alone, and a site's is that within a sphere whose radius is about 0.4 of its atom's shortest bond.", "A label such as O1 counts that element's sites, in the structure's order.", "The values with spin–orbit coupling rest on a further run, with no atom moved and the spins started along c. All the others leave it out.", "In our tests on oxides, the gap in r²SCAN with a U missed measured ones by 0.5 eV on average, and was about as often too wide as too narrow.", "With spin–orbit coupling a gap in r²SCAN+U is usually too narrow, so it needn't be nearer the real one than the gap without."], "caution": "Some of these results are doubtful; see the notes after them.", "values": {"magnetic_order": "antiferromagnetic", "kind_of_order_is_decided_in_this_method": true, "net_moment_μB_per_formula_unit": 0.0, "site_moments_μB": {"Co": [2.75, -2.75], "Fe": [3.7, -3.7], "O1": [0.33, -0.33], "O2": [0.25, -0.25]}, "with_spin_orbit": {"sizes_of_spin_moments_μB": {"Co": 2.74, "Fe": 3.69, "O": {"from": 0.0, "to": 0.34}}}, "without_it_on_the_same_k_points": {"sizes_of_spin_moments_μB": {"Co": 2.75, "Fe": 3.7, "O": {"from": 0.0, "to": 0.33}}}, "list_of_orders": [{"order": "the ground state's order (spins opposed in all of the Co–Co pairs at 3.73 Å, all of the Fe–Fe pairs at 3.73 Å, none of the Co–Fe pairs at 4.80 Å and none at 4.84 Å)", "energy_meV_per_magnetic_atom": -135}, {"order": "spins opposed in all of the Co–Co pairs at 3.73 Å, all of the Fe–Fe pairs at 3.73 Å, none of the Co–Fe pairs at 4.80 Å and all at 4.84 Å", "energy_meV_per_magnetic_atom": -130}, {"order": "spins opposed in all of the Co–Co pairs at 3.73 Å, all of the Fe–Fe pairs at 3.73 Å, all of the Co–Fe pairs at 4.80 Å and none at 4.84 Å", "energy_meV_per_magnetic_atom": -128}, {"order": "Co opposed to Fe (spins opposed in none of the Co–Co pairs at 3.73 Å, none of the Fe–Fe pairs at 3.73 Å, all of the Co–Fe pairs at 4.80 Å and all at 4.84 Å)", "energy_meV_per_magnetic_atom": -16.7}, {"order": "parallel spins", "energy_meV_per_magnetic_atom": 0}]}, "structure": {"cell": {"a": 3.721, "c": 9.536}, "sites": [["Bi", "1a", 0, 0, 0], ["Bi", "1a", 0, 0, 0.4936], ["Co", "1b", 0.5, 0.5, 0.2123], ["Fe", "1b", 0.5, 0.5, 0.7105], ["O", "1b", 0.5, 0.5, 0.3971], ["O", "1b", 0.5, 0.5, 0.9004], ["O", "2c", 0.5, 0, 0.1383], ["O", "2c", 0.5, 0, 0.6327]], "relaxed_in": "r²SCAN+U (U = 2.3 eV on Co and 2.5 eV on Fe)", "starting_structure": "a calculated one from the Materials Project"}, "ground_state": {"method": "r²SCAN+U", "program": "dft", "energy_above_hull_meV_per_atom": 34}, "notes_on_the_results": {"notes": ["By their coarse meshes of k-points, the list's energies can be several meV off.", "Spins are opposed in all of the Co–Co pairs at 3.72 Å and in all of the Fe–Fe pairs at 3.72 Å. The spins form alternating (110) layers, 2.6 Å apart.", "This is the lowest state found from 15 collinear starts. The list's distances and energies, per Co or Fe atom, are from rougher runs with fewer k-points, on the structure relaxed from parallel spins. With the two compared states relaxed and with the full k-points, this state lies 146 meV per Co or Fe atom below parallel spins. The list leaves out further states, from −123 up.", "The electrons with a U may settle in several states, and this is the lowest that a search found in this cell."]}}